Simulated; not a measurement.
{"formula": "Y3Ag2In3", "space_group": "P-62m", "property": "Bader charges", "method": {"name": "r²SCAN, with Bader's analysis of the density", "program": "our DFT code", "known_error": "In our tests on over 100 crystals, our DFT code's and VASP's mean charges of an element differed by 0.01 e in the median, and by about 0.3 e at most, in perchlorates, where our DFT code's match a calculation with all the electrons."}, "notes": ["A Bader charge is not an oxidation state: in a salt it's usually smaller, and in an alloy it also counts how the atoms share the space.", "Our own script averages the atoms' charges, and gives any maximum of the density on a bond between two like atoms of a non-metal or metalloid to those atoms.", "Electrons between the atoms, as in an electride, count as an atom's unless the density has a maximum there."], "structure": {"cell": {"a": 7.705, "c": 3.827}, "sites": [["Y", "3f", 0.4032, 0, 0], ["Ag", "2d", "1/3", "2/3", 0.5], ["In", "3g", 0.7623, 0, 0.5]], "relaxed_in": "r²SCAN", "starting_structure": "a calculated one from the Alexandria database"}, "values": {"mean_charges_e": {"Y": 1.62, "Ag": -1.34, "In": -0.72}, "mean_basin_volumes_Å3": {"Y": 17.0, "Ag": 26.9, "In": 30.6}}, "ground_state": {"method": "r²SCAN", "program": "our DFT code", "energy_above_hull_meV_per_atom": 45, "magnetic_order": "none"}, "run_times": {"this_property": ["Our DFT code, r²SCAN single point with Bader charges (8 atoms, 637 k-points): 35 s on 4 vCPUs (Intel Xeon)."]}}